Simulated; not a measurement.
{"formula": "TbHo3S6", "space_group": "P2_1/m", "property": "point defect", "of": {"defect": "F on S's site", "site": ["S", "2e", 0.8077, 0.25, 0.2509]}, "method": {"name": "HSE06 supercell at one k-point, with the atoms held where r²SCAN left them after a search in PBEsol, and corrected for its size", "program": "VASP 6.6.1, with our DFT code for the band gap and the permittivities, and pydefect 0.10.1 for the correction"}, "notes": ["Only the nearest neighbours are listed, so longer bonds may be left out.", "A shallow level's depth isn't the hybrid's own, since the model takes its mass and permittivity from the study in r²SCAN.", "The remaining notes are on the crystal's structure and ground state.", "Tb and Ho are calculated as trivalent, with their 4f electrons held in the core, so those moments and levels are left out. Their PAW files are pslibrary's, regenerated with an added f projector that was set by agreement with VASP.", "The gap in r²SCAN is typically 20 to 30% too narrow, by our tests."], "caution": "Some of these results are doubtful; see the notes after them.", "values": {"host_band_gap_eV": 1.9, "stable_charges": [1, 0], "transition_levels": [{"charges": "+1/0", "above_valence_band_eV": 1.86, "below_conduction_band_eV": 0.04, "kind": "shallow donor"}]}, "structure": {"cell": {"a": 10.966, "b": 3.925, "c": 11.233, "beta": 108.77}, "sites": [["Tb", "2e", 0.0452, 0.25, 0.1913], ["Ho", "2e", 0.1611, 0.25, 0.5843], ["Ho", "2e", 0.4343, 0.25, 0.3317], ["Ho", "2e", 0.682, 0.25, 0.0032], ["S", "2e", 0.1122, 0.25, 0.9626], ["S", "2e", 0.3973, 0.25, 0.5623], ["S", "2e", 0.4774, 0.25, 0.1127], ["S", "2e", 0.7433, 0.25, 0.7757], ["S", "2e", 0.8077, 0.25, 0.2509], ["S", "2e", 0.9184, 0.25, 0.5975]], "relaxed_in": "r²SCAN", "starting_structure": "a calculated one from the Alexandria database"}, "ground_state": {"method": "r²SCAN", "program": "our DFT code", "energy_above_hull_meV_per_atom": 3, "magnetic_order_without_4f_moments": "none"}, "notes_on_the_results": {"notes": ["Charges from +1 to −1 were calculated, in a supercell of 60 atoms whose images lie 11.0 Å apart. There, at one mean-value k-point, away from Γ, VASP relaxed twelve defect structures with PBEsol, and then, with r²SCAN, the best at each charge that the defect held. A relaxation stops, often at its first step in the second functional, once it is predicted to gain under 4 meV more in the first or 8 meV in the second, and that gain is counted. One that runs out of steps may have up to 50 meV left. The size correction (after Kumagai and Oba) uses a static permittivity of 14.6 to 17.7 by axis. Of three sites it is on the one that is lowest at a charge of +1, by 0.29 and 0.53 eV in PBEsol. Its other charges were started only there, and on another site its levels may differ. Of the six sites that S has, only three were calculated.", "VASP then ran HSE06 on two of the defect's structures and on the perfect cell, with the atoms held. Those are the states that were stable in r²SCAN or might become so, and the hybrid hasn't tested any other charge. The valence-band top is the perfect cell's highest level, moved by r²SCAN's step from its k-point to the true top, and the gap of 1.9 eV is HSE06's by our DFT code. The 4f electrons of Tb and Ho are held in the core, so any band edge, level or trapping that they would bring is left out.", "As the Fermi level rises through the gap, the defect's charge goes from +1 to 0. (+1/0) is shallow: no deeper state of its electron was found, and a hydrogen-like model with a calculated band mass of 0.72 free-electron masses binds it by roughly 0.038 eV. No negative state was found to be stable in the gap.", "Counting from the valence-band top, the study from r²SCAN's energies, in the same gap, has (+1/0) shallow, about 0.038 eV from the conduction-band bottom by a hydrogen-like model.", "At a charge of +1, it has 2 Ho at 2.22 Å, where S had 3 Ho at 2.64 to 2.68 Å and 1 Tb at 2.89 Å (of which 1 Tb is now 3.49 Å away and 1 Ho is now 3.29 Å away), and lies 0.6 Å off the site.", "In HSE06 some of the charge is in a band at a charge of 0, so that state is left out.", "At a charge of −1 the extra electrons spread widely from each of the search's usual starting structures that settled in PBEsol, whose conduction band lies too low. So four distorted starting structures were relaxed again at a k-point where that band lies 0.58 eV higher. None gave a settled structure with those electrons localised in the gap. A DX centre isn't ruled out.", "These further numbers aren't settled. A state at a charge of 0 isn't counted, since some of the charge is in a band. If it is counted, then by HSE06's own states, at +1 and 0, (+1/0) lies 0.12 eV inside the conduction band. The energy of so spread an electron depends on the cell. At its one k-point, the perfect crystal's lowest empty level lies 0.32 eV above the conduction-band bottom, and the electron gains up to 0.10 eV by exchange with itself."], "on_the_method": {"known_error": "Twenty donors' levels were 0.13 eV from measured ones on average, but the eight deeper than 0.1 eV were 0.3 off and the worst 1.2."}}, "run_times": {"this_property": ["Our DFT code, r²SCAN single point (20 atoms, 24 k-points): 16 s on 4 vCPUs (Intel Xeon).", "Our DFT code, HSE06 single point (20 atoms, 48 k-points): 2.0 min on 32 vCPUs (Intel Xeon).", "Our DFT code, r²SCAN single point with band energies (20 atoms, 48 k-points, bands at 4 k-points): 31 s on 4 vCPUs (Intel Xeon).", "Our DFT code, r²SCAN DFPT Γ-point phonons, permittivity and Born charges with their ground state (20 atoms, 48 k-points, 336-point k-mesh for the field's response in a reduced basis): 26 min on 16 vCPUs (Intel Xeon).", "pydefect, finite-size charge corrections, 12 runs: 2 to 3 s each on 4 vCPUs (AMD EPYC), summing to 25 s.", "Its runs, timed or not, include those on the perfect crystal, and the semilocal search for the defect's structures."]}}